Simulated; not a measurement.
{"formula": "MgNi4P2", "space_group": "P4_2/mnm", "property": "orbital make-up of the electronic states", "method": {"name": "r²SCAN, with Löwdin's projections of the states", "program": "our DFT code", "known_error": "In our tests on 61 crystals, our DFT code and VASP agreed within 0.05 eV on a centre and 1 point on a share nine times in ten, but another choice of orbitals often changes a share by 10 to 60% of itself, and typically moves a centre by 0.1 eV, or by 0.3 for an early metal's d and 0.7 for a metal's p."}, "notes": ["Our DFT code projects the states on free atoms' orbitals, made orthogonal by Löwdin's method, and our own script averages over energy, so counts and shares are approximate.", "A shell's centre is the mean energy of the middle 80% of its filled states, over all its element's atoms, and its marks are the means around their 10% and 90% points. Its count includes its share of the bonds, so a formally empty shell has one too.", "Energies are from the Fermi level, and states are counted down to −12 eV, or −17 for P 3p. A shell may have gaps between its marks, so its centre is a mean and needn't be a level. Weight in a distant band can pull a mark far out, and the centre too.", "Densities of states are of both spins, and are converged to about 5%, except beside narrow peaks and in dips. Those at the Fermi level are averaged over about 0.1 eV, so beside a steep edge they take in its tail.", "The rest of the states lies in shells that aren't named, such as most elements' outer s, or in no orbital, as between the atoms. Most metals' empty p shells aren't projected on, so their neighbours' counts and shares take in part of that weight."], "values": {"filled_shells": {"Ni 3d": {"electrons_per_atom": 8.9, "centre_eV": -2.39, "lower_mark_eV": -4.5, "upper_mark_eV": -1.0}, "P 3p": {"electrons_per_atom": 4.0, "centre_eV": -5.45, "lower_mark_eV": -7.4, "upper_mark_eV": -1.7}}, "states_at_the_fermi_level_per_eV_per_atom": 0.45, "mean_states_per_eV_per_atom_in_ranges_from_the_fermi_level": {"−1.5 to 0 eV": 0.94, "−0.3 to 0 eV": 0.42, "0 to 0.3 eV": 0.5, "0 to 1.5 eV": 0.36}, "shares_at_the_fermi_level_percent": {"Ni 3d": 66, "P 3p": 24, "the rest": 10}, "states_at_the_fermi_level_per_eV_per_atom_of_its_element": {"Ni 3d": 0.52, "P 3p": 0.37}}, "structure": {"cell": {"a": 6.974, "c": 3.462}, "sites": [["Mg", "2a", 0, 0, 0], ["Ni", "8i", 0.1764, 0.5724, 0], ["P", "4f", 0.2692, 0.2692, 0]], "relaxed_in": "r²SCAN", "starting_structure": "a calculated one, made by putting other elements into a structure from the Materials Project or the Crystallography Open Database and relaxing it with the learned potential PET-OMat"}, "ground_state": {"method": "r²SCAN", "program": "our DFT code", "energy_above_hull_meV_per_atom": 0, "magnetic_order": "none"}, "notes_on_the_results": {"notes": ["Within 1.5 eV of the Fermi level the density of states, per eV and atom and averaged over about 0.1 eV, is highest (2.00) at the lower end of that range. Within 1.5 eV of the Fermi level it is lowest (0.13) at +1.25 eV."]}, "run_times": {"this_property": ["Our DFT code, r²SCAN single point with density of states (14 atoms, 250 k-points, 1,900-point k-mesh for the density of states): 23 s on 16 vCPUs (AMD EPYC)."]}}